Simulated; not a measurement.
{"formula": "Pd14GaGe", "space_group": "Amm2", "property": "orbital make-up of the electronic states", "method": {"name": "r²SCAN, with Löwdin's projections of the states", "program": "our DFT code", "known_error": "In our tests on 61 crystals, our DFT code and VASP agreed within 0.05 eV on a centre and 1 point on a share nine times in ten, but another choice of orbitals often changes a share by 10 to 60% of itself, and typically moves a centre by 0.1 eV, or by 0.3 for an early metal's d and 0.7 for a metal's p."}, "notes": ["Our DFT code projects the states on free atoms' orbitals, made orthogonal by Löwdin's method, and our own script averages over energy, so counts and shares are approximate.", "A shell's centre is the mean energy of the middle 80% of its filled states, over all its element's atoms, and its marks are the means around their 10% and 90% points. Its count includes its share of the bonds, so a formally empty shell has one too.", "Energies are from the Fermi level, and states are counted down to −12 eV, or −17 for Ga 4s, Ga 4p, Ge 4s and Ge 4p. A shell may have gaps between its marks, so its centre is a mean and needn't be a level. Weight in a distant band can pull a mark far out, and the centre too.", "Densities of states are of both spins, and are converged to about 5%, except beside narrow peaks and in dips. Those at the Fermi level are averaged over about 0.1 eV, so beside a steep edge they take in its tail.", "The rest of the states lies in shells that aren't named, such as most elements' outer s, or in no orbital, as between the atoms. Most metals' empty p shells aren't projected on, so their neighbours' counts and shares take in part of that weight."], "structure": {"cell": {"a": 8.884, "b": 5.812, "c": 9.234}, "sites": [["Pd", "2a", 0, 0, 0], ["Pd", "2a", 0, 0, 0.4969], ["Pd", "4c", 0.2451, 0, 0.6853], ["Pd", "4c", 0.2462, 0, 0.1895], ["Pd", "4d", 0, 0.2486, 0.7518], ["Pd", "4e", 0.5, 0.249, 0.6509], ["Pd", "8f", 0.2713, 0.2466, 0.9362], ["Ga", "2b", 0.5, 0, 0.389], ["Ge", "2b", 0.5, 0, 0.8845]], "relaxed_in": "r²SCAN", "starting_structure": "a calculated one from the Alexandria database"}, "values": {"filled_shells": {"Pd 4d": {"electrons_per_atom": 9.3, "centre_eV": -2.57, "lower_mark_eV": -4.6, "upper_mark_eV": -0.6}, "Ga 4s": {"electrons_per_atom": 1.1, "centre_eV": -7.07, "lower_mark_eV": -9.3, "upper_mark_eV": -1.8}, "Ga 4p": {"electrons_per_atom": 2.0, "centre_eV": -4.12, "lower_mark_eV": -7.3, "upper_mark_eV": -1.2}, "Ge 4s": {"electrons_per_atom": 1.4, "centre_eV": -9.29, "lower_mark_eV": -10.7, "upper_mark_eV": -2.1}, "Ge 4p": {"electrons_per_atom": 2.5, "centre_eV": -4.53, "lower_mark_eV": -6.8, "upper_mark_eV": -1.4}}, "states_at_the_fermi_level_per_eV_per_atom": 1.04, "mean_states_per_eV_per_atom_in_ranges_from_the_fermi_level": {"−1.5 to 0 eV": 1.59, "−0.3 to 0 eV": 1.35, "0 to 0.3 eV": 0.61, "0 to 1.5 eV": 0.39}, "shares_at_the_fermi_level_percent": {"Pd 4d": 90, "Ge 4p": 1, "Ga 4p": 1, "Ga 4s": 1, "Ge 4s": 1, "the rest": 6}, "states_at_the_fermi_level_per_eV_per_atom_of_its_element": {"Pd 4d": 1.06, "Ga 4s": 0.15, "Ga 4p": 0.16, "Ge 4s": 0.12, "Ge 4p": 0.22}}, "ground_state": {"method": "r²SCAN", "program": "our DFT code", "energy_above_hull_meV_per_atom": 66, "magnetic_order": "none"}, "notes_on_the_results": {"notes": ["Within 1.5 eV of the Fermi level the density of states, per eV and atom and averaged over about 0.1 eV, is highest (2.00) at −0.85 eV. Within 1.5 eV of the Fermi level it is lowest (0.28) at the upper end of that range."]}, "run_times": {"this_property": ["Our DFT code, r²SCAN single point with density of states (16 atoms, 196 k-points, 1,568-point k-mesh for the density of states): 3.6 min on 16 vCPUs (Intel Xeon)."]}}